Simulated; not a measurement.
{"formula": "Fe4GeAs3", "space_group": "Pm", "property": "orbital make-up of the electronic states", "method": {"name": "r²SCAN, with Löwdin's projections of the states", "program": "our DFT code", "known_error": "In our tests on 61 crystals, our DFT code and VASP agreed within 0.05 eV on a centre and 1 point on a share nine times in ten, but another choice of orbitals often changes a share by 10 to 60% of itself, and typically moves a centre by 0.1 eV, or by 0.3 for an early metal's d and 0.7 for a metal's p."}, "notes": ["Our DFT code projects the states on free atoms' orbitals, made orthogonal by Löwdin's method, and our own script averages over energy, so counts and shares are approximate.", "A shell's centre is the mean energy of the middle 80% of its filled states, over all its element's atoms, and its marks are the means around their 10% and 90% points. Its count includes its share of the bonds, so a formally empty shell has one too.", "Energies are from the Fermi level, and states are counted down to −12 eV, or −17 for Ge 4s, Ge 4p, As 4s and As 4p. A shell may have gaps between its marks, so its centre is a mean and needn't be a level. Weight in a distant band can pull a mark far out, and the centre too.", "Densities of states are of both spins, and are converged to about 5%, except beside narrow peaks and in dips. Those at the Fermi level are averaged over about 0.1 eV, so beside a steep edge they take in its tail.", "The rest of the states lies in shells that aren't named, such as most elements' outer s, or in no orbital, as between the atoms. Most metals' empty p shells aren't projected on, so their neighbours' counts and shares take in part of that weight.", "The remaining notes are on the crystal's structure and ground state.", "r²SCAN puts the magnetic metals Cr, Fe and Co too low in energy beside many of their compounds, so one that has been made can seem unstable, most of all where that element is among its competing phases.", "r²SCAN can give a metal moments that are too large, or that the real one lacks, and can choose the wrong order."], "values": {"filled_shells": {"Fe 3d": {"electrons_per_atom": 6.9, "centre_eV": -2.62, "lower_mark_eV": -4.8, "upper_mark_eV": -0.7}, "Ge 4s": {"electrons_per_atom": 1.5, "centre_eV": -9.16, "lower_mark_eV": -11.2, "upper_mark_eV": -4.5}, "Ge 4p": {"electrons_per_atom": 2.9, "centre_eV": -3.89, "lower_mark_eV": -8.2, "upper_mark_eV": -1.4}, "As 4s": {"electrons_per_atom": 1.7, "centre_eV": -12.06, "lower_mark_eV": -13.8, "upper_mark_eV": -7.0}, "As 4p": {"electrons_per_atom": 3.7, "centre_eV": -4.54, "lower_mark_eV": -7.4, "upper_mark_eV": -1.8}}, "states_at_the_fermi_level_per_eV_per_atom": 0.49, "mean_states_per_eV_per_atom_in_ranges_from_the_fermi_level": {"−1.5 to 0 eV": 0.7, "−0.3 to 0 eV": 0.47, "0 to 0.3 eV": 0.49, "0 to 1.5 eV": 0.71}, "shares_at_the_fermi_level_percent": {"Fe 3d": 78, "As 4p": 11, "Ge 4p": 4, "As 4s": 2, "Ge 4s": 1, "the rest": 4}, "states_at_the_fermi_level_per_eV_per_atom_of_its_element": {"Fe 3d": 0.77, "Ge 4s": 0.036, "Ge 4p": 0.16, "As 4s": 0.03, "As 4p": 0.14}}, "structure": {"cell": {"a": 5.494, "b": 3.378, "c": 6.017, "beta": 90.03}, "sites": [["Fe", "1a", 0, 0, 0], ["Fe", "1a", 0.4928, 0, 0.8922], ["Fe", "1b", 0.0066, 0.5, 0.386], ["Fe", "1b", 0.5043, 0.5, 0.4933], ["Ge", "1a", 0.8047, 0, 0.6169], ["As", "1a", 0.2989, 0, 0.2772], ["As", "1b", 0.1946, 0.5, 0.7658], ["As", "1b", 0.7055, 0.5, 0.1124]], "relaxed_in": "r²SCAN", "starting_structure": "a calculated one, made by putting other elements into a structure from the Materials Project or the Crystallography Open Database and relaxing it with the learned potential PET-OMat"}, "ground_state": {"method": "r²SCAN", "program": "our DFT code", "energy_above_hull_meV_per_atom": 59, "magnetic_order": "antiferromagnetic"}, "notes_on_the_results": {"notes": ["Within 1.5 eV of the Fermi level the density of states, per eV and atom and averaged over about 0.1 eV, is highest (0.96) at −1.40 eV. Within 1.5 eV of the Fermi level it is lowest (0.43) at −0.10 eV."]}, "run_times": {"this_property": ["Our DFT code, r²SCAN single point with density of states (16 atoms, 275 k-points, 1,216-point k-mesh for the density of states, spin-polarised): 3.0 min on 16 vCPUs (AMD EPYC)."]}}